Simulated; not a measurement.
{"formula": "La3Ni2Ga7", "space_group": "R-3m", "property": "relaxed structure and formation energy", "method": {"name": "r²SCAN", "program": "dft", "known_error": "On alloys and other crystals with few anions or none in our tests, it missed measured formation enthalpies by 0.05 eV per atom and volumes by 1.5% on average. Its competing phases and elements may have used any of our builds. Put on one zero, their energies agreed within 0.13 meV per atom in nine of ten, but about one magnetic run in fifty ended in another state."}, "notes": ["A learned potential took the relaxation's first steps, and DFT finished it. No distortion of lower symmetry was looked for, except any that an order of spins or orbitals brings, so the crystal may be unstable against one.", "The hull is built from a list of measured and predicted phases of these elements, in the same method. Most of those were relaxed by a learned potential and then loosely by DFT, which in a few left the potential's cell as it was.", "In our tests the cohesive energies of 22 transition metals missed by 0.4 eV per atom on average, and a compound carries its elements' errors in proportion.", "The states at the Fermi level are averaged over about 0.1 eV.", "A label such as La1 counts that element's sites, in the structure's order.", "The formation energy is relative to double hcp La, ferromagnetic fcc Ni and α-Ga.", "Our list of phases has no other structure of this formula, so none was compared."], "values": {"formation_energy_eV_per_atom": -0.603, "energy_above_hull_meV_per_atom": 113, "cohesive_energy_eV_per_atom": 4.02, "band_gap_eV": 0.0, "states_at_fermi_level_per_eV_per_atom": 0.45, "unenhanced_sommerfeld_coefficient_mJ_per_K2_per_mol_of_atoms": 1.07, "density_g_per_cm3": 7.43, "volume_Å3_per_atom": 19.04, "magnetic_order": "none", "dimensions_of_bonding": 3, "is_polar": false, "nearest_neighbours_Å": {"Ni–Ga": 2.44, "Ga–Ga": 2.68, "La–Ni": 3.19, "La–Ga": 3.23}, "neighbours": {"La1": "6 Ni at 3.19 Å, 12 Ga at 3.36 Å and 2 La at 3.79 Å", "La2": "12 Ga (3 at 3.23 and 9 at 3.33 Å) and 4 La (3 at 3.37 and 1 at 3.79 Å)", "Ni": "6 Ga (3 at 2.44 and 3 at 2.55 Å), 3 La at 3.19 Å and 3 Ni at 3.19 Å", "Ga1": "6 Ga at 2.92 Å and 6 La at 3.23 Å [icosahedron]", "Ga2": "2 Ni at 2.44 and 2.55 Å, 5 Ga (2 at 2.68, 2 at 2.84 and 1 at 2.92 Å) and 5 La (3 at 3.33 and 2 at 3.36 Å)"}, "lowest_mixture_of_other_formulas": [{"formula": "LaGa2", "space_group": "P6/mmm", "share_of_atoms": 0.5, "formation_energy_eV_per_atom": -0.819, "structure_is_from": "the Materials Project"}, {"formula": "LaNi2Ga3", "space_group": "Cmcm", "share_of_atoms": 0.5, "formation_energy_eV_per_atom": -0.612, "structure_is_by_analogy": true}], "energy_above_that_mixture_meV_per_atom": 113}, "structure": {"cell": {"a": 5.518, "c": 25.997}, "sites": [["La", "3a", 0, 0, 0], ["La", "6c", 0, 0, 0.1458], ["Ni", "6c", 0, 0, 0.3376], ["Ga", "3b", 0, 0, 0.5], ["Ga", "18h", 0.1617, 0.8383, 0.2594]], "relaxed_in": "r²SCAN", "before_relaxation": {"source": "a calculated one from the Alexandria database", "space_group": "R-3m", "cell": {"a": 5.563, "c": 26.156}, "sites": [["La", "3a", 0, 0, 0], ["La", "6c", 0, 0, 0.1457], ["Ni", "6c", 0, 0, 0.3376], ["Ga", "3b", 0, 0, 0.5], ["Ga", "18h", 0.1615, 0.8385, 0.2588]]}}, "notes_on_the_results": {"notes": ["No lower state came from starting with parallel or opposed spins."]}, "run_times": {"relaxation_and_ground_state": ["The learned potential PET-OMat, first guess at the structure, which DFT may not use (12 atoms): 10 s on 4 vCPUs (AMD EPYC).", "r²SCAN single point, 8 runs (12 atoms): from 12 s (200 k-points, light settings) to 68 s (196 k-points, spin-polarised, light settings) on 4 vCPUs (Intel Xeon), summing to 4.1 min.", "r²SCAN single point, 3 runs (24 atoms, spin-polarised, light settings): from 16 s (98 k-points) to 26 s (100 k-points) on 16 vCPUs (Intel Xeon), summing to 64 s.", "r²SCAN relaxation (12 atoms, 196 k-points, 5 steps): 14 s on 16 vCPUs (Intel Xeon).", "r²SCAN single point with band energies (12 atoms, 196 k-points, bands at 98 k-points): 16 s on 16 vCPUs (Intel Xeon).", "Together these used 42 vCPU-minutes."]}}